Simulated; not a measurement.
{"formula": "MgSe", "space_group": "F-43m", "property": "doping limits", "method": {"name": "r²SCAN+rVV10 supercells of the charged native defects, at one k-point, corrected for their size, and set against HSE06's band edges", "program": "VASP 6.6.1, with our DFT code for the band edges and the permittivity, and pydefect 0.10.1 for the correction", "known_error": "Where two crystals' limits differed by 0.75 eV or more, the one with the lower value had reached the higher measured carrier density in 26 of 26 p-type pairs, mostly against three oxides, and 36 of 47 n-type ones, and in wide gaps the limits can be too hopeful by 0.7 eV or more."}, "notes": ["A limit is the Fermi level at which the first of these native defects costs nothing, and says nothing of whether a dopant dissolves or is shallow.", "The remaining notes are on the crystal's structure and ground state.", "The gap in r²SCAN+rVV10 is typically 20 to 30% too narrow, by our tests."], "values": {"host_band_gap_eV": 3.67, "p_type_limit_above_valence_band_eV": 0.36, "n_type_limit_below_conduction_band_eV": -0.71, "growth_for_these_limits": "the best for each doping"}, "structure": {"cell": {"a": 5.928}, "sites": [["Mg", "4a", 0, 0, 0], ["Se", "4c", 0.25, 0.25, 0.25]], "relaxed_in": "r²SCAN+rVV10", "starting_structure": "a calculated one from the Open Quantum Materials Database"}, "ground_state": {"method": "r²SCAN+rVV10", "program": "our DFT code", "energy_above_hull_meV_per_atom": 24, "magnetic_order": "none"}, "notes_on_the_results": {"notes": ["The limits are from vacancies of Mg and Se; interstitial Mg and Se; the antisites Se on Mg and Mg on Se. Net charges are in brackets, with any spin. With its electrons paired, each is taken at its usual charges, or, if it has none, at growing charges of both signs, up to one that is too great for it, and beyond 4 only as far as its ions' full charges lead. Unpaired electrons are tried where one of those states has a level for them. A listed state needn't be the defect's stable one anywhere in the gap, and at a high charge may include carriers that the host traps beside it. The supercell has 54 atoms, and its images lie 12.6 Å apart. There, at one mean-value k-point, away from Γ, VASP relaxed 38 defect structures with PBEsol, and then, with r²SCAN+rVV10, each defect's best at each charge that it held. A relaxation stops, often at its first step in the second functional, once it is predicted to gain under 4 meV more in the first or 8 meV in the second, and that gain is counted. One that runs out of steps may have up to 50 meV left. The size correction (after Kumagai and Oba) uses a static permittivity of 6.6.", "Aligned by the mean electrostatic potential, HSE06's valence-band top lies 0.34 eV below r²SCAN+rVV10's, and its conduction-band bottom 0.03 eV above r²SCAN+rVV10's, whose gap is 3.30 eV with the supercell's settings. The chemical potentials are bounded by the crystal's competing phases, calculated in our DFT code with r²SCAN+rVV10 at 0 K. Any lower form of its own formula is ignored.", "p-type limit: 0.36 eV, counted from the valence-band top into the gap. With the Fermi level there, interstitial Mg (2+) costs nothing. This is in the growth that favours p-type doping most, with chemical potentials, counted from the elements at 0 K, of −2.79 eV for Mg and −0.11 eV for Se, in equilibrium with solid MgSe₂ from the Materials Project.", "In that growth, with the Fermi level at the valence-band top, the formation energies, in the order in which the donors would pin it, are −0.71 eV for interstitial Mg (2+), 0.19 eV for Se on Mg (2+), 0.56 eV for the Se vacancy (2+), 1.81 eV for Mg on Se (4+), 0.68 eV for Se on Mg (+, spin 1/2), 2.60 eV for Mg on Se (3+, spin 1/2), 3.62 eV for Mg on Se (2+), 2.48 eV for the Se vacancy (+, spin 1/2) and 6.15 eV for Mg on Se (+, spin 1/2). Interstitial Mg (2+) has 4 Se at 2.52 Å.", "n-type limit: −0.71 eV, counted from the conduction-band bottom into the gap, and so inside the band. Only with the Fermi level there would the Mg vacancy (2−) cost nothing. This is in the growth that favours n-type doping most, with chemical potentials, counted from the elements at 0 K, of 0.00 eV for Mg and −2.90 eV for Se, in equilibrium with elemental Mg.", "In that growth, with the Fermi level at the conduction-band bottom, the formation energies, in the order in which the acceptors would pin it, are 1.41 eV for the Mg vacancy (2−), 2.70 eV for the Se vacancy (2−), 1.81 eV for the Se vacancy (−, spin 1/2), 7.66 eV for Mg on Se (4−), 5.77 eV for Mg on Se (3−, spin 1/2), 3.93 eV for interstitial Se (2−), 7.98 eV for Se on Mg (4−), 6.76 eV for Se on Mg (3−, spin 1/2), 4.63 eV for Mg on Se (2−), 5.43 eV for Se on Mg (2−), 3.30 eV for the Mg vacancy (−, spin 1/2), 3.96 eV for Mg on Se (−, spin 1/2), 4.63 eV for interstitial Se (−, spin 1/2) and 6.36 eV for Se on Mg (−, spin 1/2). Where a defect costs more at a greater charge, by these energies it never takes that charge with the Fermi level in the gap. For a lower form of Se on Mg (4−) there is only a rough estimate from PBEsol, by which it would pin the Fermi level later. Around the Mg vacancy (2−), its 4 nearest Se (at first 2.57 Å away) move about 0.1 Å inwards.", "HSE06 often falls short in a gap this wide. DD-RSH-CAM, a hybrid whose exact exchange follows the crystal's screening in r²SCAN, puts the band edges 4.6 eV apart, by our DFT code and without spin–orbit coupling. With its edges in place of HSE06's, the same defects would give a p-type limit of 0.91 eV and an n-type limit of −0.30 eV. In our tests on four oxides and nitrides, published n-type limits lay within about 0.2 eV of DD-RSH-CAM's, and three p-type ones between the two hybrids'.", "Se on Mg (4+) and Se on Mg (3+) are left out, since each doesn't hold that charge here, and takes electrons from the valence band or from distant atoms. Whether a defect holds a charge was tested only in PBEsol or r²SCAN, so a state that is left out might be held with the Fermi level between r²SCAN's band edge and HSE06's. Far inside a band, a charge state that wasn't calculated can form first. So may one that the defect doesn't hold at the band's edge. Such a limit can therefore be too hopeful, by up to about 1 eV.", "The remaining notes are on the crystal's structure and ground state.", "The crystal lies 24 meV per atom above another structure of this formula, a measured one (COD 9008673) in space group Fm-3m."]}, "run_times": {"this_property": ["Our DFT code, r²SCAN single point, 2 runs (2 atoms): 3 s (9×9×9 k-mesh) and 4 s (6×6×6 k-mesh) on 4 vCPUs (AMD EPYC).", "Our DFT code, r²SCAN single point with band energies, 2 runs (2 atoms, 6×6×6 k-mesh): 3 s (bands at 45 k-points) and 5 s (bands at 2 k-points) on 4 vCPUs (AMD EPYC).", "Our DFT code, HSE06 single point with band energies (2 atoms, 5×5×5 k-mesh, bands at 2 k-points): 7 s on 16 vCPUs (AMD EPYC).", "Our DFT code, r²SCAN single point with band energies (2 atoms, 7×7×7 k-mesh, bands at 4 k-points): 3 s on 4 vCPUs (Intel Xeon 6975P-C).", "Our DFT code, r²SCAN DFPT Γ-point phonons, permittivity and Born charges with their ground state (2 atoms, 6×6×6 k-mesh, further k-points of its own for the field's response): 8 s on 4 vCPUs (Intel Xeon Platinum 8488C).", "pydefect, finite-size charge corrections, 61 runs: 1 to 4 s each on 4 vCPUs, summing to 2.5 min.", "Our DFT code, r²SCAN DFPT permittivity and Born charges with their ground state (2 atoms, 6×6×6 k-mesh, further k-points of its own for the field's response): 4 s on 4 vCPUs (AMD EPYC).", "Our DFT code, RPA@r²SCAN dielectric matrix at one q-point with its ground state (2 atoms, 2×2×2 k-mesh, 468 empty bands, 150 eV screening cutoff): 2 s on 4 vCPUs (AMD EPYC).", "Our DFT code, DD-RSH-CAM single point (2 atoms, 5×5×5 k-mesh): 3 s on 16 vCPUs (AMD EPYC).", "Our DFT code, DD-RSH-CAM's screened stand-in single point with band energies (2 atoms, 5×5×5 k-mesh, bands at 2 k-points): 13 s on 16 vCPUs (Intel Xeon).", "Its runs, timed or not, include those on the perfect crystal, and any on an element, but not those behind its hull of competing phases."]}}